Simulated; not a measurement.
{"formula": "LaPd7", "space_group": "Fm-3m", "property": "electric field gradients and quadrupole couplings", "method": {"name": "r²SCAN", "program": "our DFT code", "known_error": "In our tests on 74 crystals, 83 quadrupole couplings of various elements lay typically 10% from the measured ones, and within 25% four times in five, though small ones can be far off."}, "notes": ["The gradients are for atoms at rest. Vzz is the tensor's principal value of largest size. A coupling is the size of eQVzz/h, for the isotope's tabulated quadrupole moment Q (Stone, IAEA, INDC(NDS)-0833, 2021). A site's number counts its element's sites in the structure's order."], "caution": "Some of these results are doubtful; see the notes after them.", "structure": {"cell": {"a": 8.097}, "sites": [["La", "4a", 0, 0, 0], ["Pd", "4b", 0.5, 0.5, 0.5], ["Pd", "24d", 0, 0.25, 0.25]], "relaxed_in": "r²SCAN", "starting_structure": "a calculated one from the Alexandria database"}, "values": {"sites": {"La": {"Vzz_1e21_V_per_m2": 0.0}, "Pd1": {"Vzz_1e21_V_per_m2": 0.0}, "Pd2": {"Vzz_1e21_V_per_m2": 12.5, "asymmetry": 0.15, "Vzz_axis": "along ⟨110⟩ (towards a neighbouring La)", "isotope": "105Pd", "quadrupole_coupling_size_MHz": 200, "highest_NQR_line_MHz": 59.6}}}, "ground_state": {"method": "r²SCAN", "program": "our DFT code", "energy_above_hull_meV_per_atom": 23, "magnetic_order": "none"}, "notes_on_the_results": {"notes": ["By Löwdin's projections, Pd2's d orbitals hold 9.35 electrons, and dxy + dx²−y² − (dxz + dyz)/2 − dz² is +0.02, with z along the axis of Vzz. These counts move charge from anions to cations, so they compare only between sites with like neighbours, and to about 0.03 electron. A positive imbalance makes Vzz more positive, but uneven p orbitals, which aren't counted, often outweigh it.", "The gradient at Pd2 is what is left of large parts that cancel. In our repeats of gradients over 0.3 × 10²¹ V/m² that passed our other checks, our DFT code's and VASP's sizes differed by over a quarter at 3 of 36 sites of Pd and 12 of 55 of Pt."]}, "run_times": {"this_property": ["Our DFT code, r²SCAN single point with electric field gradients, 2 runs (8 atoms): 12 s (11×11×11 k-mesh) and 18 s (14×14×14 k-mesh) on 4 vCPUs (AMD EPYC).", "Our DFT code, r²SCAN single point (8 atoms, 9×9×9 k-mesh): 10 s on 4 vCPUs (AMD EPYC).", "Together these used 2.7 vCPU-minutes."]}}